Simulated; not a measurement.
{"formula": "BiMgPtO6", "space_group": "P4_2nm", "property": "magnetic ground state among collinear orders", "method": {"name": "r²SCAN", "program": "dft", "known_error": "On oxides and halides that come out as metals without a U in our tests, it told rightly whether a magnet has a net moment or is an antiferromagnet in 25 of 44, and gave moments to 32 of 38 that have no magnetic order. Its competing phases and elements may have used any of our builds. Put on one zero, their energies agreed within 0.13 meV per atom in nine of ten, but about one magnetic run in fifty ended in another state."}, "notes": ["The moments are spins alone, and a site's is that within a sphere whose radius is about 0.4 of its atom's shortest bond.", "A label such as O3 counts that element's sites, in the structure's order.", "The values with spin–orbit coupling rest on a further run, with no atom moved and the spins started along c. All the others leave it out.", "Without a U, r²SCAN can turn an insulating oxide or halide with moments into a metal.", "r²SCAN can give a metal moments that are too large, or that the real one lacks, and can choose the wrong order."], "caution": "Some of these results are doubtful; see the notes after them.", "structure": {"cell": {"a": 4.693, "c": 9.614}, "sites": [["Bi", "2a", 0, 0, 0], ["Mg", "2a", 0, 0, 0.3344], ["Pt", "2a", 0, 0, 0.6675], ["O", "4c", 0.1843, 0.1843, 0.5048], ["O", "4c", 0.1931, 0.1931, 0.8225], ["O", "4c", 0.2071, 0.2071, 0.1719]], "relaxed_in": "r²SCAN", "starting_structure": "a calculated one from the Alexandria database"}, "values": {"magnetic_order": "antiferromagnetic", "kind_of_order_is_decided_in_this_method": true, "net_moment_μB_per_formula_unit": 0.0, "site_moments_μB": {"Pt": [0.27, -0.27], "O3": [0.15, -0.15]}, "with_spin_orbit": {"sizes_of_spin_moments_μB": {"Pt": 0.24, "O": {"from": 0.03, "to": 0.14}}}, "without_it_on_the_same_k_points": {"sizes_of_spin_moments_μB": {"Pt": 0.27, "O": {"from": 0.02, "to": 0.15}}}, "list_of_orders": [{"order": "the ground state's order (spins opposed in all of the Pt–Pt pairs at 4.70 Å and half at 5.83 Å)", "energy_meV_per_magnetic_atom": -5.7}, {"order": "parallel spins", "energy_meV_per_magnetic_atom": 0}, {"order": "spins opposed in half of the Pt–Pt pairs at 4.70 Å and half at 5.83 Å", "energy_meV_per_magnetic_atom": 1.0}, {"order": "spins opposed in none of the Pt–Pt pairs at 4.70 Å and half at 5.83 Å", "energy_meV_per_magnetic_atom": 6.7}]}, "ground_state": {"method": "r²SCAN", "program": "dft", "energy_above_hull_meV_per_atom": 77}, "notes_on_the_results": {"notes": ["By their coarse meshes of k-points, the list's energies can be several meV off.", "Spins are opposed in all of the Pt–Pt pairs at 4.69 Å and in half at 5.84 Å. The spins form (111) layers 1.6 Å apart, two up and two down.", "This is the lowest state found from eight collinear starts. The list's distances and energies, per Pt, are from rougher runs with fewer k-points, on the structure relaxed from parallel spins. With the two compared states relaxed and with the full k-points, this state lies 8.5 meV per Pt below parallel spins. The list leaves out further states, from +16.0 up."]}}